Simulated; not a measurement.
{"material": "amorphous SiO₂/largely crystalline HfO₂ with an oxide layer of 75% La and 25% Ac", "family": "dipole layers between amorphous silica and largely crystalline hafnia", "design": {"dopant": "Ac", "codopant": "La", "share": 75}, "added_cations_1e14_per_cm2": {"Ac": 1.81, "La": 5.44}, "method": "Learned potentials made this structure. NEP89 quenched the two films, and PET-MAD relaxed them, and then, with every mass set to 25 u, melted the middle of the stack at 5000 K, held it at 3200 K for 4.5 ps, cooled it to 1400 K in 9 ps and then to 100 K, and relaxed it. r²SCAN at 500 eV (PAW, Γ point, dipole correction) then relaxed it for up to 12 steps, towards 0.12 eV/Å. Atoms tagged 0 stayed where the potentials put them, and those tagged 2 moved as one body. The undoped stacks' and crystalline oxides' values were calculated beforehand in the DFT code, with the same PAW files. A threshold shift is the vacuum step of a blank, which is the same stack with a layer of HfO₂, less this stack's.", "check_against_measurements": "This method missed its check: for six elements, differences between mean shifts were 0.32 V off, where 0.25 was allowed and predicting no change gives 0.44. That supports a large change's direction, and not its size. The other quantities are unchecked. No measured shift was compared for Ac.", "limits": "There is no silicon channel, gate metal or fixed charge, and the layer was put at the interface by hand. The potentials have no explicit long-range electrostatics. PET-MAD's energies favour large dipoles more than r²SCAN's do, so it probably exaggerates differences between layers. The slab's free faces can set its gap. The melt's height is fixed by an assumed volume for each oxide, which the added thickness mostly repeats.", "note": "This is one small glass. Its step scatters from glass to glass by 0.6 to 1.2 V, depending on the layer, so only the mean of many is a prediction. A state's shares are as the DFT code divides it among the atoms, and another division would give other shares.", "zero_of_the_shifts": "The blank only adds HfO₂ to HfO₂, which should shift nothing, yet its vacuum step lies 0.26 ± 0.05 V from that of the stack with no layer, for an unknown cause. So the zero of these shifts is unsure by about that much, and those from the blank were mostly more negative than the measured ones.", "threshold_shift_of_all_cells_V": {"mean": -0.598, "standard_error": 0.068, "cells": 128, "mean_from_the_stack_with_no_layer": -0.333}, "r2SCAN": {"vacuum_step_hafnia_less_silica_eV": -0.473, "slab_gap_eV": 4.147, "highest_filled_state_shares": {"Si": 0.0, "O": 0.95, "Hf": 0.05, "La": 0.0, "Ac": 0.0}, "lowest_empty_state_shares": {"Si": 0.01, "O": 0.13, "Hf": 0.05, "La": 0.81, "Ac": 0.0}, "threshold_shift_V": -1.367, "largest_force_left_eV_per_angstrom": 0.103, "dopants": {"Ac": {"effective_coordination_number": 6.83, "oxygen_bond_angstrom": 2.592, "share_of_its_oxygens_on_Si": 0.57, "share_of_its_oxygens_on_Hf": 0.5}, "La": {"effective_coordination_number": 4.68, "oxygen_bond_angstrom": 2.393, "share_of_its_oxygens_on_Si": 0.62, "share_of_its_oxygens_on_Hf": 0.46}}, "Si_O_Si_bridges": 38, "oxygens_on_one_Si": 20, "O_O_bonds": 0}, "structure_from_the_learned_potentials": {"cell_angstrom": [10.5, 10.5, 30.0], "elements": "Si O O O O Si Si O O O Si O Si O O Si Si O Si Si O O O O O O O Si O O Si O O O O O O O Si O Si Si O O Si O Si O O O O Si O O O O Si O O O Si O O Si O O Si O O Si Si Si O O O O Hf O O Hf Hf O O O O O Hf O O O O O Hf O O O Hf O O O O O O Hf O O Hf Hf Hf O O O O O Hf O O Hf Hf Hf O O Hf O O Hf O O O O Hf Hf O O Hf O Hf O Hf Hf O Hf Hf O O O O La O La La Ac Ac O La La La O O O O O O O", "tags": "11111010010010001101010101001101001111001001101010010010000111100101101111211121121112111212112221221111212212122111111222222121212211222212222211111111111111111111", "positions_angstrom": [[3.429, 2.269, 16.581], [7.208, 9.476, 12.138], [1.944, 9.461, 12.226], [9.872, 9.693, 11.83], [7.45, 10.282, 16.976], [1.683, 9.349, 6.022], [9.178, 6.814, 9.676], [3.358, 4.165, 8.618], [4.925, 0.256, 5.78], [8.457, 8.048, 10.377], [9.61, 0.079, 6.206], [5.833, 0.377, 8.246], [4.896, 1.947, 11.018], [0.012, 7.313, 8.898], [5.95, 8.423, 5.45], [5.747, 9.278, 8.516], [7.869, 1.745, 10.007], [0.252, 3.87, 12.245], [7.364, 8.308, 6.294], [6.822, 9.054, 16.096], [2.105, 6.207, 7.865], [10.337, 4.438, 17.87], [8.967, 1.576, 6.028], [0.815, 1.359, 11.859], [4.511, 8.769, 7.571], [5.586, 8.96, 10.07], [7.072, 8.589, 7.878], [4.584, 9.181, 5.977], [8.892, 2.339, 11.148], [4.997, 0.449, 11.73], [1.116, 0.447, 8.327], [4.601, 2.956, 12.196], [8.209, 4.13, 6.718], [3.106, 8.949, 5.299], [1.79, 6.019, 15.971], [0.683, 6.346, 12.706], [8.118, 0.144, 10.039], [10.365, 0.892, 18.443], [8.014, 2.541, 6.95], [8.266, 6.064, 8.619], [8.439, 9.475, 11.086], [0.682, 6.831, 7.494], [0.907, 7.991, 6.415], [6.736, 4.812, 14.551], [5.653, 9.451, 11.61], [1.533, 2.036, 8.312], [10.109, 2.371, 12.193], [8.243, 2.182, 8.522], [1.506, 5.199, 10.357], [2.145, 10.183, 7.334], [6.48, 2.259, 6.543], [0.876, 10.295, 11.405], [10.131, 0.107, 7.764], [10.202, 5.732, 6.838], [2.324, 1.654, 17.616], [7.892, 6.78, 6.125], [8.597, 5.654, 7.069], [3.987, 2.076, 7.352], [8.492, 9.428, 5.887], [9.469, 5.71, 10.816], [0.36, 5.324, 11.505], [3.685, 6.43, 9.984], [6.373, 2.207, 10.364], [5.31, 1.259, 6.984], [0.48, 10.253, 5.328], [3.686, 1.914, 9.92], [3.064, 2.584, 8.55], [1.141, 10.303, 9.814], [2.692, 7.876, 14.356], [2.675, 5.5, 9.185], [3.092, 6.482, 15.078], [9.618, 1.578, 15.291], [2.014, 9.507, 18.689], [2.931, 2.304, 15.028], [1.959, 9.306, 22.887], [10.497, 5.451, 21.006], [7.2, 9.472, 18.941], [7.163, 3.804, 17.613], [8.957, 9.306, 22.886], [6.882, 1.879, 17.197], [1.867, 6.052, 20.518], [3.709, 8.98, 24.7], [0.69, 7.85, 20.69], [3.782, 5.246, 20.992], [7.002, 7.905, 20.266], [1.954, 1.333, 22.686], [0.741, 2.791, 18.457], [0.422, 0.006, 21.097], [5.112, 5.91, 18.804], [5.458, 4.054, 22.886], [9.082, 9.301, 19.68], [8.959, 4.058, 22.889], [5.423, 6.709, 20.626], [4.759, 8.548, 12.552], [3.707, 1.287, 24.64], [0.207, 6.539, 24.651], [3.709, 10.418, 23.169], [4.975, 1.684, 16.503], [7.208, 6.538, 24.645], [1.959, 4.057, 22.884], [9.97, 2.702, 20.083], [7.208, 0.118, 21.048], [3.663, 0.1, 21.079], [5.385, 0.966, 20.525], [0.21, 3.728, 24.699], [10.18, 0.054, 15.352], [5.458, 7.833, 24.276], [0.207, 10.42, 23.17], [0.953, 10.25, 17.143], [7.206, 3.728, 24.701], [2.087, 3.951, 19.504], [0.207, 8.981, 24.699], [8.956, 1.334, 22.689], [7.593, 1.303, 19.004], [4.023, 4.218, 19.03], [5.088, 2.673, 19.593], [5.3, 10.113, 19.033], [9.27, 0.817, 20.326], [9.218, 7.442, 20.637], [8.957, 7.834, 24.277], [8.959, 6.585, 22.692], [3.709, 6.537, 24.648], [5.457, 2.582, 24.275], [5.455, 1.333, 22.689], [0.207, 1.287, 24.642], [2.085, 9.348, 20.6], [7.206, 8.979, 24.7], [1.94, 6.518, 18.583], [5.456, 6.581, 22.692], [3.67, 3.815, 17.077], [8.958, 2.582, 24.275], [1.957, 7.835, 24.28], [2.637, 9.902, 16.183], [7.035, 5.376, 21.045], [0.208, 5.172, 23.177], [5.459, 9.304, 22.884], [3.709, 5.171, 23.174], [7.208, 1.286, 24.646], [0.254, 6.414, 17.48], [7.208, 5.17, 23.174], [1.956, 6.585, 22.695], [1.958, 2.582, 24.272], [7.209, 10.42, 23.173], [3.708, 3.728, 24.7], [3.106, 5.356, 13.861], [4.458, 6.502, 15.908], [0.156, 2.488, 16.16], [7.2, 5.868, 16.305], [8.088, 1.902, 15.638], [0.791, 4.311, 14.781], [8.405, 4.289, 19.586], [3.926, 8.277, 17.651], [3.594, 10.223, 14.134], [5.397, 9.4, 15.48], [2.959, 7.166, 11.986], [4.87, 3.817, 14.247], [10.085, 8.124, 14.56], [3.544, 7.812, 20.439], [0.216, 8.364, 16.807], [9.705, 6.027, 15.649], [9.746, 2.196, 13.752], [6.55, 8.086, 17.456], [9.154, 6.584, 18.844], [7.869, 8.234, 15.185]]}, "structure_after_r2SCAN": {"cell_angstrom": [10.5, 10.5, 30.0], "elements": "Si O O O O Si Si O O O Si O Si O O Si Si O Si Si O O O O O O O Si O O Si O O O O O O O Si O Si Si O O Si O Si O O O O Si O O O O Si O O O Si O O Si O O Si O O Si Si Si O O O O Hf O O Hf Hf O O O O O Hf O O O O O Hf O O O Hf O O O O O O Hf O O Hf Hf Hf O O O O O Hf O O Hf Hf Hf O O Hf O O Hf O O O O Hf Hf O O Hf O Hf O Hf Hf O Hf Hf O O O O La O La La Ac Ac O La La La O O O O O O O", "tags": "11111010010010001101010101001101001111001001101010010010000111100101101111211121121112111212112221221111212212122111111222222121212211222212222211111111111111111111", "positions_angstrom": [[3.566, 2.442, 16.643], [7.229, 9.49, 12.132], [1.975, 9.576, 12.239], [9.9, 9.729, 11.823], [7.559, 10.367, 16.972], [1.683, 9.349, 6.022], [9.17, 6.825, 9.678], [3.358, 4.165, 8.618], [4.925, 0.256, 5.78], [8.475, 8.085, 10.356], [9.61, 0.079, 6.206], [5.833, 0.377, 8.246], [4.898, 1.942, 11.019], [0.012, 7.313, 8.898], [5.95, 8.423, 5.45], [5.747, 9.278, 8.516], [7.869, 1.784, 10.02], [0.26, 3.94, 12.258], [7.364, 8.308, 6.294], [6.915, 9.141, 16.1], [2.105, 6.207, 7.865], [10.487, 4.528, 17.896], [8.967, 1.576, 6.028], [0.803, 1.447, 11.724], [4.511, 8.769, 7.571], [5.603, 8.944, 10.069], [7.072, 8.589, 7.878], [4.584, 9.181, 5.977], [8.876, 2.43, 11.14], [5.018, 0.436, 11.69], [1.116, 0.447, 8.327], [4.597, 2.914, 12.227], [8.209, 4.13, 6.718], [3.106, 8.949, 5.299], [1.887, 6.05, 16.023], [0.704, 6.443, 12.627], [8.143, 0.188, 10.057], [10.498, 1.031, 18.497], [8.014, 2.541, 6.95], [8.266, 6.064, 8.619], [8.463, 9.502, 11.087], [0.682, 6.831, 7.494], [0.907, 7.991, 6.415], [6.799, 4.866, 14.588], [5.675, 9.441, 11.614], [1.533, 2.036, 8.312], [10.118, 2.444, 12.162], [8.243, 2.182, 8.522], [1.471, 5.182, 10.305], [2.145, 10.183, 7.334], [6.48, 2.259, 6.543], [0.889, 10.357, 11.391], [10.131, 0.107, 7.764], [10.202, 5.732, 6.838], [2.436, 1.834, 17.654], [7.892, 6.78, 6.125], [8.597, 5.654, 7.069], [3.987, 2.076, 7.352], [8.492, 9.428, 5.887], [9.452, 5.718, 10.813], [0.366, 5.371, 11.481], [3.663, 6.438, 10.001], [6.363, 2.23, 10.351], [5.31, 1.259, 6.984], [0.48, 10.253, 5.328], [3.687, 1.917, 9.918], [3.064, 2.584, 8.55], [1.155, 10.273, 9.796], [2.608, 7.987, 14.405], [2.675, 5.5, 9.185], [3.116, 6.595, 15.075], [9.705, 1.634, 15.267], [2.126, 9.664, 18.755], [3.029, 2.533, 15.1], [2.087, 9.49, 22.95], [10.621, 5.62, 21.059], [7.329, 9.585, 18.944], [7.298, 3.892, 17.62], [9.086, 9.49, 22.948], [7.002, 1.97, 17.197], [1.992, 6.221, 20.573], [3.837, 9.164, 24.762], [0.802, 8.013, 20.76], [3.918, 5.406, 21.06], [7.124, 8.056, 20.317], [2.083, 1.517, 22.748], [0.883, 2.934, 18.574], [0.547, 0.17, 21.151], [5.263, 6.04, 18.869], [5.586, 4.238, 22.948], [9.203, 9.422, 19.712], [9.087, 4.242, 22.952], [5.553, 6.869, 20.68], [4.794, 8.557, 12.585], [3.836, 1.471, 24.702], [0.335, 6.723, 24.713], [3.838, 10.603, 23.232], [5.087, 1.803, 16.511], [7.337, 6.722, 24.708], [2.088, 4.242, 22.947], [10.053, 2.847, 20.137], [7.348, 0.288, 21.105], [3.792, 0.246, 21.143], [5.52, 1.075, 20.578], [0.339, 3.912, 24.761], [10.295, 0.125, 15.366], [5.586, 8.017, 24.338], [0.335, 10.605, 23.233], [1.058, 10.36, 17.198], [7.335, 3.912, 24.763], [2.231, 4.096, 19.584], [0.336, 9.165, 24.761], [9.084, 1.518, 22.751], [7.722, 1.386, 18.992], [4.179, 4.347, 19.136], [5.252, 2.817, 19.709], [5.438, 10.225, 19.089], [9.394, 0.935, 20.349], [9.336, 7.565, 20.684], [9.086, 8.018, 24.339], [9.088, 6.769, 22.754], [3.838, 6.722, 24.71], [5.586, 2.766, 24.338], [5.584, 1.517, 22.752], [0.336, 1.472, 24.704], [2.204, 9.499, 20.663], [7.334, 9.163, 24.762], [2.015, 6.668, 18.636], [5.584, 6.765, 22.754], [3.883, 3.952, 17.188], [9.086, 2.766, 24.337], [2.085, 8.019, 24.342], [2.736, 10.042, 16.238], [7.18, 5.549, 21.107], [0.337, 5.357, 23.239], [5.587, 9.488, 22.946], [3.837, 5.355, 23.237], [7.337, 1.47, 24.709], [0.347, 6.52, 17.519], [7.337, 5.354, 23.236], [2.085, 6.769, 22.757], [2.086, 2.766, 24.334], [7.338, 10.604, 23.235], [3.836, 3.912, 24.762], [3.131, 5.502, 13.824], [4.512, 6.624, 15.853], [0.224, 2.578, 16.111], [7.264, 5.963, 16.325], [8.179, 1.959, 15.624], [0.825, 4.384, 14.81], [8.493, 4.417, 19.6], [4.02, 8.381, 17.699], [3.677, 10.355, 14.177], [5.491, 9.501, 15.486], [2.953, 7.274, 11.989], [4.901, 3.963, 14.206], [10.207, 8.229, 14.605], [3.649, 7.95, 20.488], [0.341, 8.47, 16.863], [9.801, 6.138, 15.687], [9.799, 2.192, 13.709], [6.647, 8.18, 17.465], [9.267, 6.694, 18.883], [7.954, 8.316, 15.183]]}, "run_times": ["melt and quench of 2 cells with the learned potential PET-MAD, 64 runs (164 atoms): 1,995 to 6,386 s each on 4 vCPUs (AMD EPYC, Intel Xeon).", "r²SCAN relaxation, 128 runs (164 atoms): 280 to 3,078 s each on 16 vCPUs (AMD EPYC, Intel Xeon).", "HSE06 single point, 4 runs (164 atoms): 790 to 1,304 s each on 16 vCPUs (AMD EPYC, Intel Xeon)."]}